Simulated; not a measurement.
{"material": "P31c Si₃N₄(10-10) on monolayer MoS₂", "what": "A dielectric film's permittivity, and the inverse capacitance of its ideal interface, calculated in r²SCAN+rVV10", "check_against_measurements": "The interface capacitance from this method failed its check against measurements, so it is only an ideal, abrupt interface's and shouldn't be taken for a real device's. On six measured capacitors it did worse than guessing, being about 60 m²/F too low for two of amorphous Al₂O₃, for which sapphire stood in, and from 7 too low to 9 too high for the others. The permittivities were far better than guessing, but also missed the bars that were set beforehand: the static one through a few crystals with soft modes, and the electronic one narrowly.", "cell": {"method": "Both lattices are from r²SCAN+rVV10 in VASP, and the channel is strained to fit the film. This is the pair's smallest fit, whose faces needn't be those that would grow. The learned potential PET-MAD, with D3's dispersion, relaxed 32 placings and chose the endings and how the two lie, on a thicker channel that was then cut to one layer. r²SCAN+rVV10 in our DFT code then relaxed the stack to 0.01 eV/Å, within any symmetry that it nearly had, and with the channel's furthest plane of atoms held where that potential left it. The DFT runs have no spin. It wasn't searched for unstable modes, and nothing tests whether the two would react.", "film": {"bulk_lattice_lengths_A": [7.744, 7.744, 5.614], "atoms": 224, "thickness_between_outer_atoms_A": 25.7, "plane_at_the_interface_before_relaxing": "2 Si"}, "channel": {"bulk_lattice_lengths_A": [3.175, 3.175, 12.402], "atoms": 30, "thickness_between_outer_atoms_A": 3.3, "plane_at_the_interface_before_relaxing": "10 S", "strain_in_the_plane": "+2.1% and −2.4%"}, "shortest_distance_across": "2.32 Å, from the channel's S to the film's Si"}, "warnings": ["The film meets the channel with a bare cut of its crystal, whose atoms lack neighbours. A real, passivated face may lie further off, and each Å of vacuum adds 11.3 m²/F."], "with_frozen_ions": {"method": "r²SCAN+rVV10, with electrons and then holes drawn in by a charged sheet over the film. The ions are frozen.", "program": "our DFT code", "no_value": "The gate changed the filling of the film's own levels by more than our limit, which is 2% of the added carriers, with both electrons and holes. That says nothing of a real stack's leakage, since this functional's gaps are too narrow and the levels may belong to the film's cut faces."}, "bulk_crystal": {"method": "The dielectric response of the film's bulk crystal in r²SCAN+rVV10, along the film's normal, at 0 K and in a fixed cell", "program": "our DFT code", "known_error": "Against measurements, the electronic value was 5% too high on average (41 crystals). The static one was a median of 5% off (43), but up to 60% too high where a mode is soft, and over three times too high in rutile.", "pressure_at_this_lattice_GPa": 0.0, "static_permittivity": 7.84, "electronic_permittivity": 4.07}, "structure": {"about": "As relaxed above. The first 224 atoms are the film's.", "cell_in_the_plane_A": [[5.614, 0.0], [0.0, 15.488]], "symbols": "Si Si N N N N N Si Si Si Si N N N N N N Si Si Si Si N N N N N Si Si Si Si N N N N N Si Si Si Si N N N N N N Si Si Si Si N N N N N Si Si Si Si N N N N N Si Si Si Si N N N N N N Si Si Si Si N N N N N Si Si Si Si N N N N N Si Si Si Si N N N N N N Si Si Si Si N N N N N Si Si Si Si N N N N N Si Si Si Si N N N N N N Si Si Si Si N N N N N Si Si Si Si N N N N N Si Si Si Si N N N N N N Si Si Si Si N N N N N Si Si Si Si N N N N N Si Si Si Si N N N N N N Si Si Si Si N N N N N Si Si Si Si N N N N N Si Si Si Si N N N N N N Si Si Si Si N N N N N Si Si S Mo S S Mo S S Mo S S Mo S S Mo S S Mo S S Mo S S Mo S S Mo S S Mo S", "positions_A": "5.62 4.63 37.23; 2.69 6.20 36.61; 1.64 4.93 37.09; 4.32 5.50 36.77; 2.25 7.70 36.97; 0.12 3.02 36.74; 2.99 2.44 36.39; 1.72 3.44 36.13; 4.50 2.56 35.63; 4.46 5.44 34.94; 2.70 0.84 35.65; 4.39 0.98 34.96; 2.94 6.16 34.80; 1.62 3.85 34.45; 4.50 3.82 34.43; 0.21 6.29 34.45; 1.50 1.10 34.35; 5.63 0.23 34.04; 1.65 5.48 33.92; 1.65 2.53 33.36; 4.48 3.51 32.76; 0.26 2.62 32.33; 3.05 2.61 32.36; 5.35 0.00 32.32; 1.58 5.58 32.20; 4.36 5.03 31.90; 5.64 6.18 31.65; 5.64 1.31 31.23; 2.84 5.21 31.06; 2.83 2.27 30.67; 1.55 1.13 30.39; 4.36 1.64 30.10; 2.52 3.85 30.04; 0.24 6.53 29.95; 3.05 6.47 29.90; 1.67 7.40 29.49; 4.48 6.40 28.92; 4.48 1.60 28.37; 2.84 4.07 28.35; 4.37 4.87 28.11; 3.05 2.43 27.82; 1.67 7.71 27.79; 4.48 7.71 27.79; 0.25 2.42 27.78; 1.56 4.87 27.49; 5.64 4.07 27.25; 1.67 1.60 27.22; 1.67 6.40 26.67; 4.48 7.40 26.09; 0.25 6.47 25.68; 3.06 6.51 25.66; 5.33 3.84 25.56; 1.56 1.66 25.49; 4.37 1.13 25.18; 5.64 2.27 24.91; 5.64 5.19 24.53; 2.84 1.32 24.36; 2.83 6.15 23.97; 1.56 5.00 23.71; 4.37 5.53 23.40; 2.52 7.72 23.32; 0.25 2.63 23.23; 3.06 2.60 23.21; 1.67 3.53 22.79; 4.48 2.52 22.21; 4.48 5.47 21.67; 2.84 0.19 21.64; 4.37 1.00 21.39; 3.05 6.30 21.11; 1.68 3.84 21.10; 4.48 3.84 21.10; 0.25 6.30 21.07; 1.56 1.00 20.78; 5.64 0.19 20.53; 1.67 5.47 20.52; 1.68 2.53 19.97; 4.48 3.53 19.40; 0.25 2.60 18.98; 3.05 2.64 18.94; 5.33 -0.03 18.84; 1.55 5.51 18.80; 4.36 5.00 18.50; 5.63 6.14 18.23; 5.65 1.33 17.82; 2.83 5.19 17.68; 2.84 2.30 17.25; 1.56 1.14 16.98; 4.40 1.71 16.69; 2.54 3.87 16.59; 0.25 6.48 16.55; 3.06 6.49 16.58; 1.67 7.39 16.14; 4.45 6.41 15.56; 4.46 1.61 14.97; 2.82 4.10 14.88; 4.30 4.98 14.58; 3.03 2.43 14.45; 1.68 15.44 14.42; 4.43 15.47 14.42; 0.14 2.32 14.11; 1.57 4.85 13.97; 5.51 4.72 13.30; 1.67 1.58 13.92; 1.70 6.42 13.30; 4.50 7.30 12.81; 0.18 6.31 12.55; 2.94 6.79 12.18; 5.05 3.84 11.95; 1.54 1.68 12.14; 4.45 1.10 11.82; 5.52 2.33 12.31; 2.81 0.85 11.49; 5.62 12.38 37.24; 2.69 13.95 36.61; 1.64 12.67 37.09; 4.32 13.25 36.77; 2.25 15.44 36.97; 0.12 10.76 36.74; 2.99 10.19 36.39; 1.72 11.19 36.13; 4.50 10.30 35.63; 4.46 13.18 34.95; 2.70 8.59 35.65; 4.39 8.73 34.96; 2.94 13.91 34.80; 1.62 11.59 34.45; 4.50 11.56 34.43; 0.21 14.04 34.45; 1.50 8.85 34.35; 5.63 7.97 34.04; 1.65 13.22 33.92; 1.65 10.27 33.36; 4.48 11.25 32.76; 0.26 10.36 32.33; 3.05 10.35 32.36; 5.35 7.75 32.32; 1.59 13.33 32.20; 4.36 12.77 31.90; 5.64 13.93 31.65; 5.64 9.06 31.23; 2.84 12.95 31.06; 2.83 10.01 30.67; 1.55 8.87 30.39; 4.36 9.39 30.10; 2.52 11.59 30.04; 0.24 14.27 29.95; 3.05 14.22 29.90; 1.67 15.15 29.49; 4.48 14.15 28.92; 4.48 9.34 28.37; 2.84 11.81 28.35; 4.37 12.62 28.10; 3.05 10.17 27.82; 1.67 15.46 27.79; 4.48 15.46 27.79; 0.25 10.17 27.77; 1.56 12.62 27.49; 5.64 11.81 27.24; 1.67 9.35 27.22; 1.67 14.14 26.67; 4.48 15.14 26.09; 0.25 14.21 25.68; 3.06 14.25 25.66; 5.32 11.59 25.56; 1.56 9.40 25.48; 4.37 8.87 25.18; 5.64 10.02 24.91; 5.64 12.94 24.52; 2.83 9.07 24.36; 2.84 13.89 23.97; 1.56 12.74 23.70; 4.37 13.28 23.39; 2.52 15.46 23.32; 0.25 10.38 23.22; 3.06 10.35 23.20; 1.67 11.27 22.78; 4.48 10.28 22.21; 4.48 13.22 21.66; 2.84 7.94 21.64; 4.37 8.75 21.39; 3.05 14.04 21.10; 1.68 11.59 21.08; 4.48 11.59 21.08; 0.25 14.04 21.06; 1.57 8.75 20.77; 5.64 7.95 20.54; 1.67 13.22 20.50; 1.67 10.28 19.96; 4.47 11.28 19.38; 0.24 10.35 18.98; 3.04 10.41 18.92; 5.33 7.73 18.85; 1.55 13.26 18.77; 4.36 12.75 18.47; 5.63 13.88 18.20; 5.64 9.08 17.82; 2.83 12.93 17.64; 2.83 10.07 17.22; 1.55 8.91 16.99; 4.40 9.48 16.68; 2.53 11.63 16.53; 0.24 14.22 16.51; 3.06 14.23 16.52; 1.66 15.12 16.10; 4.46 14.14 15.49; 4.47 9.37 14.95; 2.81 11.85 14.80; 4.32 12.71 14.49; 3.03 10.17 14.40; 1.71 7.68 14.47; 4.43 7.73 14.47; 0.16 10.02 14.05; 1.59 12.62 13.86; 5.52 12.45 13.19; 1.68 9.28 13.89; 1.67 14.21 13.20; 4.48 15.09 12.74; 0.14 14.06 12.45; 2.90 14.71 12.09; 5.11 11.51 11.87; 1.52 9.26 12.09; 4.39 8.75 11.83; 5.51 9.99 12.26; 2.78 8.36 11.49; 5.57 6.10 6.19; 0.89 7.68 7.69; 5.60 6.14 9.32; 5.59 9.19 6.07; 0.95 10.79 7.58; 5.60 9.31 9.16; 2.78 7.63 6.17; 3.74 9.26 7.63; 2.75 7.78 9.24; 0.01 12.32 6.00; 0.95 13.86 7.55; 0.01 12.34 9.14; 2.81 10.75 6.03; 3.77 12.32 7.57; 2.80 10.83 9.16; 5.60 15.45 6.04; 0.90 1.47 7.66; 5.61 15.34 9.17; 2.83 13.88 6.02; 3.76 15.38 7.62; 2.80 13.81 9.12; 5.58 3.06 6.17; 0.94 4.57 7.76; 0.00 2.99 9.28; 2.80 1.52 6.15; 3.75 3.03 7.76; 2.76 1.37 9.22; 2.80 4.58 6.21; 3.74 6.12 7.78; 2.80 4.57 9.35"}, "run_times": ["structure search with the learned potential PET-MAD and D3 (284 atoms): 1,187 s on 16 vCPUs (AMD EPYC).", "r²SCAN+rVV10 relaxation of the stack in our DFT code (254 atoms): 781 s on 32 vCPUs (AMD EPYC).", "r²SCAN+rVV10 gating of the stack with frozen ions in our DFT code, 2 runs (254 atoms): 873 to 1,065 s each on 32 vCPUs (AMD EPYC).", "r²SCAN+rVV10 dielectric response of the bulk crystal in our DFT code (28 atoms): 87 s on 16 vCPUs (AMD EPYC)."]}